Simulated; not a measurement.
{"formula": "Ca3Ni3Zn8", "space_group": "Immm", "property": "optical response and colour of a metal", "method": {"name": "r²SCAN", "program": "dft", "known_error": "In our tests on 21 metals, its reflectance near 633 nm missed the measured one by 4 percentage points in the median, but by 19 to 28 in copper, TiN and AuAl₂, and in an earlier test by 38 in VN."}, "notes": ["The spectrum is that of independent particles, without local fields or spin–orbit coupling. The free electrons' damping isn't calculated, but taken as 0.1 eV. The transitions between bands are smeared by 0.1 eV, and their lifetimes, which would smooth peaks and dips, are left out.", "A reflectance is a flat surface's at normal incidence, and the colour is that of its mirror reflection in daylight. They and ε are means over polarisations. The film is free-standing and has that mean ε, and the sunlight is AM1.5G. The sphere is far smaller than the wavelength, and a value for a range is a mean over photon energy.", "The lowest plasmon is taken as the first energy at which ε₁ rises through zero with an ε₂ under 2, or under 5 if that zero is sharp. The strongest peak of energy loss can lie far higher. Over 8 eV ε₁ often grazes zero, so the plasmon can be many eV wide, and another zero could have counted. Its energy hasn't been tested against measurement."], "values": {"unscreened_plasma_energy_of_free_electrons_eV": 4.41, "least_unscreened_plasma_energy_over_polarisations_eV": 3.66, "polarisation_of_plasmon_and_onset": "along a", "lowest_plasmon_eV": 11.53, "interband_onset_eV": null, "reflectance_percent": {"450 nm": 61, "550 nm": 65, "633 nm": 67, "650 nm": 67}, "permittivity_at_633_nm": {"ε1": -11, "ε2": 17}, "interband_ε2": {"0.5 eV": 107, "0.75 eV": 50, "1 eV": 34, "1.25 eV": 28, "1.5 eV": 22, "2 eV": 17, "3 eV": 9.0, "5 eV": 3.6}, "plasmonic_quality_−ε1/ε2_at_633_nm": 0.65, "colour_CIELAB": {"L*": 84, "a*": 1, "b*": 3, "C*": 3}, "sunlight_absorbed_by_an_opaque_piece_percent": 30, "daylight_through_a_10_nm_film_percent": 27, "width_of_hyperbolic_range_eV": 0.0, "absorption_of_a_small_sphere_in_water_um2_per_um3": {"400 to 700 nm": 19, "700 to 1350 nm": 4.4}, "mean_interband_ε2_from_800_to_2500_nm": 42}, "structure": {"cell": {"a": 4.191, "b": 9.26, "c": 12.251}, "sites": [["Ca", "2a", 0, 0, 0], ["Ca", "4i", 0, 0, 0.3179], ["Ni", "2d", 0.5, 0, 0.5], ["Ni", "4h", 0, 0.2002, 0.5], ["Zn", "8l", 0, 0.2845, 0.1117], ["Zn", "8l", 0, 0.3517, 0.3322]], "relaxed_in": "r²SCAN", "starting_structure": "a calculated one from the Alexandria database"}, "ground_state": {"method": "r²SCAN", "program": "dft", "energy_above_hull_meV_per_atom": 66, "magnetic_order": "none"}, "notes_on_the_results": {"notes": ["The free electrons' plasma energy is 4.41 eV (4.9 along a, 3.7 along b and 4.6 along c). The plasmon is given for light polarised along a, where the crystal conducts best. With the transitions between bands, the lowest plasmon lies at 11.53 eV, where that polarisation's ε₁ rises through zero and ε₂, with the free electrons' part, is 0.85.", "For light polarised along a, the ε₂ of the transitions between bands is already over 1 at 0.3 eV, the lowest energy that is looked at, so no onset is given. A clear window, in which it stays under 1 just above the plasmon, is looked for only where the plasmon lies under 5 eV.", "At 633 nm, depending on the polarisation, it reflects 64% along a, 68% along b and 68% along c, a contrast of 3 points by the unrounded values.", "Between 0.5 and 5 eV, a small sphere of it in water absorbs with its most prominent peak at 4.56 eV, where its cross-section for each volume is 117 μm² per μm³ and ε is −2.4 + 3.4i for the polarisation that absorbs most. The sphere's plasmon needs ε₁ near −3.5 and a small ε₂."]}, "run_times": {"this_property": ["r²SCAN single point with independent-particle optics (14 atoms, 288 k-points, 144-point k-mesh for the optics, 193 bands, k·p interpolation between the k-points): 4.0 min on 4 vCPUs (Intel Xeon)."]}}